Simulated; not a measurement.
{"formula": "AgGaTe2", "space_group": "I-42d", "property": "sound speeds, the Debye temperature, and rough estimates of the thermal conductivity", "method": {"name": "Christoffel's equation for sound, starting from the crystal as relaxed in BEEF-vdW", "program": "VASP 6.6.1", "run_in": "BEEF-vdW", "by_quantity": ["Debye temperature, longitudinal speed of sound, transverse speed of sound: BEEF-vdW, from the elastic constants"], "in_general": "The elastic constants, from strained cells in the ground state's own method, give the speeds and the Debye temperature. Cahill's model gives the conductivity of a glass, and Slack's formula a rough one for the crystal, with no scattering calculated and the anharmonicity guessed from Poisson's ratio. In our test on 51 measured crystals, with r²SCAN's elastic constants, Slack's was typically off by a factor of 2.6, either way. The ground state's own program gives the stresses. Our own scripts fit the elastic constants to them, and apply the published formulas."}, "values": {"longitudinal_sound_speed_of_a_polycrystal_in_km/s": 3.17, "shear_sound_speed_of_a_polycrystal_in_km/s": 1.63, "Debye_mean_of_the_sound_speeds_in_km/s": 1.81, "highest_sound_speed_in_any_direction_in_km/s": 3.37, "lowest_sound_speed_in_any_direction_in_km/s": 1.27, "acoustic_impedance_of_a_polycrystal_in_MRayl": 17.5, "Debye_temperature_from_the_elastic_constants_in_K": 169, "least_lattice_thermal_conductivity_at_300_K_by_Cahill's_model_in_W/(m_K)": 0.34, "lattice_thermal_conductivity_at_300_K_by_Slack's_formula_in_W/(m_K)": 1.2}, "structure": {"cell": {"a": 6.502, "c": 12.361}, "sites": [["Ag", "4a", 0, 0, 0], ["Ga", "4b", 0, 0, 0.5], ["Te", "8d", 0.2692, 0.25, 0.125]], "relaxed_in": "BEEF-vdW", "starting_structure": "a measured one from the Crystallography Open Database"}, "notes_on_the_results": {"notes": ["Sound, from the elastic constants by VASP's BEEF-vdW: in a polycrystal 3.17 km/s lengthwise and 1.63 in shear, from a bulk modulus of 35.9 GPa, a shear modulus of 14.7 GPa and a density of 5.50 g/cm³. Its acoustic impedance is 17.5 MRayl.", "The three waves' speeds in km/s are 3.00, 1.91 and 1.91 along a; 2.89, 1.91 and 1.91 along c. Over all directions they range from 1.27 to 3.37.", "Debye temperature: 169 K, from a mean speed of 1.81 km/s, which is over the single crystal's directions and weights the slowest waves most.", "Cahill's model gives 0.34 W/(m K) at 300 K for the conductivity that its lattice would have as a glass, which is roughly the least that it could have.", "Slack's formula gives 1.2 W/(m K) at 300 K, for 8 atoms in the primitive cell and a Grüneisen parameter of 1.90, which is only guessed from Poisson's ratio, 0.32. No scattering of phonons was calculated."]}, "run_times": {"this_calculation": ["The learned potential PET-OMat, finite-difference Hessian to precondition DFT's relaxation, 4 runs (8 atoms): 9 to 12 s each on 4 vCPUs (Intel Xeon), summing to 42 s.", "VASP, BEEF-vdW relaxation in a fixed cell for the elastic constants, 4 runs (8 atoms, 11×11×11 k-mesh): from 17 min to 32 min (both of those: 2 steps) on 16 vCPUs, summing to 97 min.", "Together these used 26 vCPU-hours."]}}